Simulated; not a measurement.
{"formula": "BiSbTe3", "space_group": "P2/m", "property": "point defect", "of": {"defect": "Zr on Bi's site"}, "method": {"name": "HSE06 supercell at one k-point, with the atoms relaxed from where r²SCAN+rVV10 left them after a search in PBEsol, and corrected for its size, with r²SCAN+rVV10's changes of energy in a larger supercell of 100 atoms", "program": "VASP 6.6.1, with our DFT code for the band gap and the permittivities, and pydefect 0.10.1 for the correction", "known_error": "Twenty donors' levels were 0.13 eV from measured ones on average, but the eight deeper than 0.1 eV were 0.3 off and the worst 1.2; those tests had no larger supercell and no relaxation in the hybrid. This method failed a later check on impurities in Ge, which was that check's only host with a gap under 1 eV. It missed 9 of 19 measured levels, and we allowed at most a fifth. With each missed one put at a band edge, it was off by 31% of the gap on average, and a guess of mid-gap by 24%. That leaves out 11 more, which it hadn't settled or hadn't been run for."}, "notes": ["Only the nearest neighbours are listed, so longer bonds may be left out.", "A shallow level's depth isn't the hybrid's own, since the model takes its mass and permittivity from the study in r²SCAN.", "The remaining notes are on the crystal's structure and ground state.", "The ground state's two gaps alone don't show whether spin–orbit coupling has inverted the bands.", "Without spin–orbit coupling, the gap in r²SCAN+rVV10 of a compound of Pb, Bi or Po can be far wider than the real one, as it is in PbTe and Bi₂Te₃.", "With spin–orbit coupling a gap in r²SCAN+rVV10 is usually too narrow, unless the bands are inverted, so it needn't be nearer the real one than the gap without."], "caution": "Some of these results are doubtful; see the notes after them.", "structure": {"cell": {"a": 7.521, "b": 4.338, "c": 10.715, "beta": 103.49}, "sites": [["Bi", "2m", 0.3964, 0, 0.1946], ["Sb", "2n", 0.1015, 0.5, 0.8087], ["Te", "1a", 0, 0, 0], ["Te", "1e", 0.5, 0.5, 0], ["Te", "2m", 0.207, 0, 0.6467], ["Te", "2n", 0.2762, 0.5, 0.3593]], "relaxed_in": "r²SCAN+rVV10", "starting_structure": "an ordered model of a disordered alloy, made by putting other elements into a structure from the Materials Project or the Crystallography Open Database and relaxing it with the learned potential PET-OMat"}, "values": {"host_band_gap_eV": 0.64, "stable_charges": [1, 0], "further_charges_may_be_stable": true, "transition_levels": [{"charges": "+1/0", "above_valence_band_eV": 0.64, "below_conduction_band_eV": 0.0, "kind": "shallow donor"}]}, "ground_state": {"method": "r²SCAN+rVV10", "program": "our DFT code", "energy_above_hull_meV_per_atom": 0, "magnetic_order": "none"}, "notes_on_the_results": {"notes": ["Charges from +1 to −1 were calculated, in a supercell of 50 atoms whose images lie 11.5 Å apart. There, at one mean-value k-point, away from Γ, VASP relaxed 16 defect structures with PBEsol, and then, with r²SCAN+rVV10, the best at each charge that the defect held. A relaxation stops, often at its first step in the second functional, once it is predicted to gain under 4 meV more in the first or 8 meV in the second, and that gain is counted. One that runs out of steps may have up to 50 meV left. The size correction (after Kumagai and Oba) uses a static permittivity of 23 to 154 by axis, from our DFT code's perturbation theory with r²SCAN. That functional gives this crystal a direct gap of only 0.49 eV, so the permittivity is a rough one, from a coarse k-mesh that avoids the points of high symmetry.", "VASP then relaxed the perfect cell and two of the defect's structures in HSE06, on the same lattice but without dispersion forces. The perfect cell's atoms moved by up to 0.06 Å, which gained 0.09 eV, and the defect's structures were given the same moves beforehand. The valence-band top is the perfect cell's highest level, moved by r²SCAN's step from its k-point to the true top. The gap of 0.64 eV is HSE06's by our DFT code on r²SCAN's structure, plus the 0.01 eV by which relaxing widened it at the cell's k-point. These values leave out spin–orbit coupling, which narrows the ground state's gap by 0.37 eV.", "With r²SCAN+rVV10, VASP also relaxed the states that are stable or nearly so in a larger supercell, of 100 atoms whose images lie 15.1 Å apart, and corrected them likewise. That changed their energies by +0.15 eV at +1. HSE06 wasn't run in that cell, and its energies at those charges are given the same changes.", "As the Fermi level rises through the gap, the defect's charge goes from +1 to 0. (+1/0) is shallow: no deeper state of its electron was found, and a hydrogen-like model with a calculated band mass of 0.17 free-electron masses binds it by under 0.01 eV. No negative state was found to be stable in the gap.", "Counting from the valence-band top, the study from r²SCAN+rVV10's energies, in HSE06's gap of 0.63 eV on r²SCAN's structure, has (+1/0) shallow, under 0.01 eV from the conduction-band bottom by a hydrogen-like model.", "At a charge of +1, it has 6 Te at 2.93 Å, where Bi had 6 Te at 3.05 to 3.21 Å.", "In HSE06 some of the charge is in a band at a charge of 0, so that state is left out.", "The defect's own relaxation in HSE06 gained 0.02 eV at +1.", "Where Zr has a partly filled d or f shell, its levels are less sure, since its starting structures and spins come from semilocal functionals, and a hybrid too can misplace such a shell. At a charge of −1 the extra electrons spread widely from each of the search's usual starting structures that settled in PBEsol, whose conduction band lies too low. So four distorted starting structures were relaxed again at a k-point where that band lies 0.32 eV higher. None gave a settled structure with those electrons localised in the gap. A DX centre isn't ruled out.", "These further numbers aren't settled. A state at a charge of 0 isn't counted, since some of the charge is in a band. If it is counted, then by HSE06's own states, at +1 and 0, (+1/0) lies 0.03 eV inside the conduction band. The energy of so spread an electron depends on the cell. At its one k-point, the perfect crystal's lowest empty level lies 0.24 eV above the conduction-band bottom, and the electron gains up to 0.08 eV by exchange with itself.", "The functionals r²SCAN+rVV10, HSE06 and DD-RSH-CAM agree that this defect can turn positive (a donor level), and that it is stable at a charge of +1 and 0. A level counts here however deep it is, and needn't dope the crystal. Further charges may be stable in each. The one level that can be compared is (+1/0): r²SCAN+rVV10, HSE06 and DD-RSH-CAM make it shallow by the same hydrogen-like model, and differ by under 1% of the gap. These results aren't independent: each hybrid starts from r²SCAN+rVV10's structures and spins and tries no other charge, and r²SCAN+rVV10 takes HSE06's band edges."]}, "run_times": {"this_property": ["Our DFT code, r²SCAN single point, 2 runs (10 atoms): 9 s (30 k-points) and 19 s (120 k-points) on 4 vCPUs (AMD EPYC).", "Our DFT code, r²SCAN single point with band energies (10 atoms, 72 k-points, bands at 124 k-points): 15 s on 16 vCPUs (AMD EPYC).", "Our DFT code, r²SCAN single point with band energies, 3 runs (10 atoms): from 14 s (70 k-points, bands at 4 k-points) to 20 s (72 k-points, bands at 33 k-points) on 4 vCPUs (AMD EPYC), summing to 49 s.", "Our DFT code, HSE06 single point with band energies (10 atoms, 50 k-points, bands at 7 k-points): 4.8 min on 16 vCPUs (AMD EPYC).", "Our DFT code, r²SCAN DFPT permittivity and Born charges with their ground state (10 atoms, 30 k-points): 2.0 min on 16 vCPUs (AMD EPYC).", "Our DFT code, r²SCAN DFPT Γ-point phonons with their ground state (10 atoms, 30 k-points): 6.3 min on 16 vCPUs (AMD EPYC).", "pydefect, finite-size charge corrections, 17 runs: 2 to 5 s each on 4 vCPUs (AMD EPYC), summing to 55 s.", "Its runs, timed or not, include those on the perfect crystal, and the semilocal search for the defect's structures."]}}